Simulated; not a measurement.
{"title": "Diffusion of Bi through hexagonal MoC, by Mo vacancies", "series": ["Bi in conducting carbides, on a metal's site", "Guests in hexagonal MoC, on the Mo site"], "method": "Plane-wave PAW DFT in our DFT code, in a neutral periodic cell of the ideal crystal, of fixed size, at 0 K, with no zero-point energy or spin–orbit coupling. The learned potential PET-OMat-S 1.0 proposed starting structures, and gives none of the values. r²SCAN relaxed them with quicker settings: a 2×2×2 k-mesh, a smearing of 0.2 eV, coarser grids, larger cores for a host's late metals, and plane waves that fade out around 390 eV. r²SCAN's energies are single points at those structures, on a 6×6×6 mesh (interpolated from a coarser one) with that cutoff at 450 eV and a search for lower electronic and magnetic states, and are extrapolated from a smearing of 0.1 eV to none. PBEsol, RPBE and optB86b-vdW gave single points on the coarse mesh, with spin only where r²SCAN has moments and with those structures stretched to each one's own lattice, and take r²SCAN's correction for the mesh.", "search": "The potential found 28 forms and tried 142 paths between them. r²SCAN then made 24 relaxations, screened the saddles that could matter by single points, and made 25 climbing-image elastic bands, from bent starts. No saddle's vibrations were calculated. The search allows one vacancy, within 5.1 Å of the guest, and at most one host atom on a wrong site, so it leaves out clusters of vacancies. This is diffusion through the perfect lattice, while in a real film grain boundaries are often much faster.", "definitions": "The migration barrier is the highest saddle of the lowest path found on which the guest can travel without end, over the defect's lowest form. The pair has to travel as a whole, so the vacancy must also get round the guest, or leave it and come back. A binding energy is positive where the two attract. The activation energies are the highest saddle over the lone guest on its site, with and without the cost of making the vacancy, and hold at low temperature while few guests are paired. But where a vacancy costs less than the binding energy, most guests on these sites are paired in equilibrium, so the one with equilibrium vacancies counts from the pair, and equals the migration barrier. Clusters aren't allowed for. A guest that prefers another sort of site has to pay that difference too. A removed host atom goes to a reservoir at either of two limits. Each is where the host meets that pure element (body-centred cubic Mo; diamond) or, if that comes first, where the other element's vacancies cost nothing. Each method has its own limits, which are named as in r²SCAN. These are outer bounds, which ignore antisites, the host's other compounds and any that the guest would form. A relaxation volume is by how much the defect would swell the crystal at a fixed shape (which the bulk modulus also assumes), and directions are on the conventional cell's three axes.", "known_errors": "Against measurements, the main method's activation energies with equilibrium vacancies, taken at a pure element's chemical potential or midway between the two and not at these records' narrower limits, were 51% off on average (2.25 eV, and at worst 101% too high, for Mo in MoSi₂) for 10 cases in TiC, ZrC, NbC, NiAl, MoSi₂, TiSi₂, CoSi₂ and TiN, and 9 were too high. That misses our mark for the values. The other functionals erred alike. The cell's size and the search's limits explain a part. The rest, which wasn't tested, is probably that real samples are off stoichiometry, and diffuse by clusters of defects or along boundaries. So diffusion in a real film may be many decades faster. The barrier wasn't checked apart from the other terms. In tests, a final mesh 1.6 times as dense moved 9 barriers by 0.01 eV on average (0.4% of their size, and 0.03 eV at most), and 21 vacancies' formation energies by 0.03 eV on average (1.4% of their size, and 0.13 eV at most). Cells of twice the size moved 14 barriers by 0.09 eV on average (3.0% of their size, and 0.39 eV at most), and 12 vacancies' formation energies by 0.07 eV on average (2.3% of their size, and 0.29 eV at most). VASP in our DFT code's place moved 7 barriers by 0.01 eV on average (0.3% of their size, and 0.02 eV at most), and 4 vacancies' formation energies by 0.01 eV on average (0.3% of their size, and 0.02 eV at most). The search can miss a lower path or form. Of 53 routes that a test searched again, twice as hard and with other potentials, 4 ended with a saddle or a resting form over 0.1 eV lower, and 2 with one that much higher, by up to 23% of the barrier. Binding energies are less sure in proportion. The denser mesh moved 7 of them by 0.03 eV on average (9% of their size, and 0.06 eV at most), and the larger cells moved 10 by 0.04 eV (10%, and 0.14 eV at most).", "doubts": ["Some of these results are doubtful; see the notes after them."], "host": {"name": "hexagonal MoC", "structure": "WC type", "space_group": "P-6m2 (187)", "r²SCAN lattice constants, Å": [2.912, 2.912, 2.817], "r²SCAN bulk modulus, GPa": 365, "supercell": "128 sites, at least 11.27 Å from their images", "formation energy, eV per atom": {"r²SCAN": -0.21, "PBEsol": -0.23, "RPBE": -0.18, "optB86b-vdW": -0.23}, "r²SCAN mean Bader charges, e": {"Mo": 1.34, "C": -1.34}, "r²SCAN chemical potentials, in eV from the pure elements'": {"Mo-rich": {"Mo": 0.0, "C": -0.43}, "C-rich": {"Mo": -0.43, "C": 0.0}}}, "values": {"migration barrier, eV": {"r²SCAN": 3.63, "PBEsol": 3.89, "RPBE": 3.51, "optB86b-vdW": 3.72}, "vacancy's formation energy, eV": {"against pure Mo": {"r²SCAN": 5.99, "PBEsol": 6.28, "RPBE": 5.59, "optB86b-vdW": 6.09}, "Mo-rich": {"r²SCAN": 5.99, "PBEsol": 6.28, "RPBE": 5.59, "optB86b-vdW": 6.09}, "C-rich": {"r²SCAN": 5.56, "PBEsol": 5.83, "RPBE": 5.22, "optB86b-vdW": 5.64}}, "activation energy with equilibrium vacancies, eV": {"Mo-rich": {"r²SCAN": 8.23, "PBEsol": 8.66, "RPBE": 7.68, "optB86b-vdW": 8.35}, "C-rich": {"r²SCAN": 7.8, "PBEsol": 8.21, "RPBE": 7.31, "optB86b-vdW": 7.9}}, "binding energy of the lowest pair, eV": {"r²SCAN": 1.4, "PBEsol": 1.51, "RPBE": 1.42, "optB86b-vdW": 1.46}, "activation energy at a fixed concentration of vacancies, eV": {"r²SCAN": 2.23, "PBEsol": 2.38, "RPBE": 2.1, "optB86b-vdW": 2.26}, "r²SCAN binding energy of a pair 5.04 Å apart, partly with the quicker settings, eV": -0.05, "the path's highest hop that moves the guest": {"note": "Only converged hops that the travel needs count here, and not any that merely lead to its start, so the printed path can have a higher one.", "in which": "the guest moves 2.73 Å", "its top over the lowest pair, eV": {"r²SCAN": 1.42, "PBEsol": 1.68, "RPBE": 1.47, "optB86b-vdW": 1.57}}, "directions": "That barrier is for travel in all three dimensions.", "agreement": "r²SCAN, PBEsol, RPBE and optB86b-vdW put the migration barrier from 3.51 to 3.89 eV, a spread of 10% of r²SCAN's value."}, "rates": {"about": "Each is log₁₀ of a rate in s⁻¹, as ν exp(−E/kT) with that functional's energy. ν is 4.7 THz, the frequency in a sine-shaped well of the limiting hop's r²SCAN height, length and mass. That leaves out the entropy and the number of equivalent hops, which can add two or more decades, and an error of 0.1 eV is 0.75 decades at 400 °C.", "one pair's passages over the highest saddle": {"100 °C": {"r²SCAN": -36.4, "PBEsol": -39.9, "RPBE": -34.7, "optB86b-vdW": -37.6}, "400 °C": {"r²SCAN": -14.5, "PBEsol": -16.5, "RPBE": -13.6, "optB86b-vdW": -15.2}, "800 °C": {"r²SCAN": -4.4, "PBEsol": -5.6, "RPBE": -3.8, "optB86b-vdW": -4.8}}}, "the lowest form, in r²SCAN": {"form": "The guest lies off the sites, 1.27 Å from the nearest. Empty or shared sites: C (1.3 Å from the guest), Mo (1.3 Å from the guest), Mo (1.7 Å from the guest). An atom of C (2.3 Å from the guest) lies off the sites, 1.49 Å from an atom of C.", "guest's nearest atoms' distances, Å": {"C": [2.27, 2.27, 2.33], "Mo": [2.9, 2.9]}, "guest's Bader charge, e": 0.67, "guest's Bader volume, Å³": 19.3, "guest's moment, μB": 0.0, "relaxation volume, Å³": 5.7, "atoms around the guest (x y z from it, Å)": "C -1.75 -1.43 0.23; C 1.75 -1.43 0.23; C 0.00 -1.24 -1.98; Mo -1.48 2.14 -1.27; Mo 1.48 2.14 -1.27; Mo -1.47 2.11 1.62; Mo 1.47 2.11 1.62; C 0.00 1.39 -2.73; C -2.90 1.26 0.19; C 2.90 1.26 0.19; C -1.35 -1.31 -2.60; C 1.35 -1.31 -2.60; Mo -2.94 -0.41 -1.22; Mo 2.94 -0.41 -1.22; C 0.00 1.35 3.02; Mo -2.94 -0.43 1.63; Mo 2.94 -0.43 1.63"}, "the highest saddle, in r²SCAN": {"on a hop in which": "an atom of Mo moves 2.88 Å", "that atom's nearest atoms' distances, Å": {"C": [1.9, 2.0, 2.25]}, "guest's nearest atoms' distances, Å": {"C": [2.41, 2.42, 2.42, 2.43, 2.45, 2.48], "Mo": [2.91, 2.93, 2.94, 2.94, 2.96, 3.01, 3.01]}, "guest's Bader charge, e": 0.98, "guest's Bader volume, Å³": 16.1, "guest's moment, μB": 0.0, "relaxation volume, Å³": 10.8, "atoms around the guest (x y z from it, Å)": "C 0.01 1.80 -1.61; C -1.56 -0.94 -1.60; C 1.58 -0.95 -1.57; C -1.66 -1.04 1.43; C 0.01 2.05 1.35; C 1.74 -0.98 1.47; Mo 0.01 -0.02 -2.91; Mo -1.47 2.53 -0.09; Mo -2.94 -0.04 -0.08; Mo 1.49 2.54 -0.08; Mo 2.96 -0.03 -0.06; Mo -1.50 -2.61 -0.08; Mo 1.49 -2.62 0.02; Mo 0.38 -1.14 2.94"}, "path": {"about": "Energies here are r²SCAN's with the quicker settings, over form A, which is the lowest with the final ones. These hops can be repeated without end, and each round advances the guest by 2.91 Å along [1 0 0] on average.", "forms": {"A": {"energy, eV": 0.0, "form": "The guest lies off the sites, 1.27 Å from the nearest. Empty or shared sites: C (1.3 Å from the guest), Mo (1.3 Å from the guest), Mo (1.7 Å from the guest). An atom of C (2.3 Å from the guest) lies off the sites, 1.49 Å from an atom of C."}, "B": {"energy, eV": 0.15, "form": "The guest is on a site of Mo, 0.45 Å from its centre. Empty or shared sites: C (1.8 Å from the guest), Mo (2.4 Å from the guest). An atom of C (3.4 Å from the guest) lies off the sites, 1.53 Å from an atom of C."}, "C": {"energy, eV": 0.09, "form": "The guest lies off the sites, 1.3 Å from the nearest. Empty or shared sites: C (1.3 Å from the guest), Mo (1.3 Å from the guest), Mo (1.6 Å from the guest). An atom of C (2.4 Å from the guest) lies off the sites, 1.49 Å from an atom of C."}, "D": {"energy, eV": 0.05, "form": "The guest is on a site of Mo, 0.2 Å from its centre. Empty site: Mo (2.6 Å from the guest)."}, "E": {"energy, eV": 1.39, "form": "The guest is on a site of Mo, 0.02 Å from its centre. Empty site: Mo (4.0 Å from the guest)."}, "F": {"energy, eV": 0.56, "form": "The guest is on a site of Mo, 0.27 Å from its centre. Empty or shared sites: C (2.0 Å from the guest), Mo (2.7 Å from the guest). An atom of C (3.7 Å from the guest) lies off the sites, 1.42 Å from an atom of C."}, "G": {"energy, eV": 0.48, "form": "The guest is on a site of Mo, 0.36 Å from its centre. Empty or shared sites: C (1.9 Å from the guest), Mo (2.6 Å from the guest). An atom of C (3.1 Å from the guest) lies off the sites, 1.45 Å from an atom of C."}, "H": {"energy, eV": 0.75, "form": "The guest is on a site of Mo, 0.11 Å from its centre. Empty site: Mo (2.8 Å from the guest)."}}, "hops": [{"from": "A", "to": "B", "in which": "the guest moves 1.2 Å", "top, eV": 0.51}, {"from": "B", "to": "C", "in which": "an atom of C moves 0.9 Å and the guest moves 0.9 Å", "top, eV": 0.6}, {"from": "C", "to": "D", "in which": "an atom of C moves 2.74 Å and the guest moves 1.16 Å", "top, eV": 1.65}, {"from": "D", "to": "E", "in which": "an atom of Mo moves 2.88 Å", "top, eV": 3.66}, {"from": "E", "to": "F", "in which": "an atom of C moves 2.64 Å and an atom of Mo moves 2.63 Å", "top, eV": 3.44}, {"from": "F", "to": "G", "in which": "an atom of C moves 2.1 Å", "top, eV": 1.87}, {"from": "G", "to": "H", "in which": "an atom of C moves 1.49 Å", "top, eV": 1.36}, {"from": "H", "to": "H", "in which": "the guest moves 2.73 Å", "top, eV": 1.46}, {"from": "H", "to": "G", "in which": "an atom of C moves 1.49 Å", "top, eV": 1.36}, {"from": "G", "to": "F", "in which": "an atom of C moves 2.1 Å", "top, eV": 1.87}, {"from": "F", "to": "E", "in which": "an atom of C moves 2.64 Å and an atom of Mo moves 2.63 Å", "top, eV": 3.44}, {"from": "E", "to": "D", "in which": "an atom of Mo moves 2.88 Å", "top, eV": 3.66}, {"from": "D", "to": "C", "in which": "an atom of C moves 2.74 Å and the guest moves 1.16 Å", "top, eV": 1.65}, {"from": "C", "to": "B", "in which": "an atom of C moves 0.9 Å and the guest moves 0.9 Å", "top, eV": 0.6}, {"from": "B", "to": "A", "in which": "the guest moves 1.2 Å", "top, eV": 0.51}]}, "notes_on_the_results": {"doubts": ["The host's atoms are arranged otherwise in the lowest pair than round the lone vacancy. The other methods take r²SCAN's choice for each, which may itself make their binding energies differ."]}, "run_times": ["r²SCAN relaxation of the perfect supercell, in our DFT code (128 atoms): 54 s on 16 vCPUs (AMD EPYC).", "r²SCAN single points at the full cutoff, on the fine mesh with a search for lower electronic states, and on the coarse mesh, in our DFT code, 2 runs (127 to 128 atoms): 450 to 935 s each on 16 vCPUs (AMD EPYC, Intel Xeon).", "single points in PBEsol, RPBE, optB86b-vdW, in our DFT code, 2 runs (127 to 128 atoms): 96 to 112 s each on 8 vCPUs (AMD EPYC).", "relaxations of a reference crystal or molecule in each functional, in our DFT code, 8 runs (1 to 8 atoms): 5 to 60 s each on 8 vCPUs (AMD EPYC).", "a search for forms and paths with the learned potential PET-OMat-S 1.0, which only proposes structures (127 atoms): 1,482 s on 8 vCPUs (Intel Xeon).", "a stretch of the search for the lowest path, which is many r²SCAN relaxations and elastic bands, in our DFT code (127 atoms): 480 s on one H100.", "r²SCAN single points at the full cutoff, on the fine mesh with a search for lower electronic states, and on the coarse mesh, in our DFT code, 8 runs (127 to 128 atoms): 29 to 43 s each on one H100.", "single points in PBEsol, RPBE, optB86b-vdW, in our DFT code, 2 runs (127 to 128 atoms): 10 to 34 s each on one H100.", "a search for single sites' forms with the learned potential PET-OMat-S 1.0, which only proposes structures, 2 runs (127 to 128 atoms): 66 to 419 s each on 4 vCPUs (AMD EPYC).", "r²SCAN relaxations of one site, in our DFT code, 2 runs (127 to 128 atoms): 87 to 503 s each on 8 vCPUs (AMD EPYC, AMD EPYC 9755)."]}